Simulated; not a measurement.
{"formula": "Ba6S5", "space_group": "C2/m", "property": "electric field gradients and quadrupole couplings", "method": {"name": "r²SCAN+rVV10", "program": "dft", "known_error": "In our tests on 74 crystals, none a known magnet or with a U, 83 quadrupole couplings lay typically 10% from the measured ones, but small ones can be far off, and in four salts with nearly degenerate d orbitals Fe's Mössbauer splittings were mostly 1.6 to 3 times too large."}, "notes": ["The gradients are for atoms at rest. Vzz is the tensor's principal value of largest size. A coupling is the size of eQVzz/h, for the isotope's tabulated quadrupole moment Q (Stone, IAEA, INDC(NDS)-0833, 2021). A site's number counts its element's sites in the structure's order.", "The gradients are those of the magnetic state, whose order, uneven filling of the orbitals or slight distortion can give a site a gradient or an asymmetry that the structure's symmetry forbids. Where it makes a site's atoms differ, the largest is given. An NQR line leaves out the hyperfine field of that order, which would split it."], "caution": "Some of these results are doubtful; see the notes after them.", "structure": {"cell": {"a": 7.805, "b": 13.518, "c": 7.802, "beta": 109.51}, "sites": [["Ba", "4i", 0.2431, 0, 0.756], ["Ba", "8j", 0.244, 0.1712, 0.2459], ["S", "2a", 0, 0, 0], ["S", "4g", 0, 0.334, 0], ["S", "4h", 0, 0.1666, 0.5]], "relaxed_in": "r²SCAN+rVV10", "starting_structure": "a calculated one from the Alexandria database"}, "values": {"sites": {"Ba1": {"Vzz_1e21_V_per_m2": 8.37, "asymmetry": 0.02, "isotope": "137Ba", "quadrupole_coupling_size_MHz": 47.8, "highest_NQR_line_MHz": 23.9}, "Ba2": {"Vzz_1e21_V_per_m2": 8.41, "asymmetry": 0.01, "isotope": "137Ba", "quadrupole_coupling_size_MHz": 48.0, "highest_NQR_line_MHz": 24.0}, "S1": {"Vzz_1e21_V_per_m2": 0.57, "asymmetry": 0.27, "Vzz_axis": "at 89° to its shortest bond (to Ba)", "isotope": "33S", "quadrupole_coupling_size_MHz": 0.95, "highest_NQR_line_MHz": 0.481}, "S2": {"Vzz_1e21_V_per_m2": 0.37, "asymmetry": 0.48, "Vzz_axis": "at 69° to its shortest bond (to Ba)", "isotope": "33S", "quadrupole_coupling_size_MHz": 0.614, "highest_NQR_line_MHz": 0.319}, "S3": {"Vzz_1e21_V_per_m2": -0.4, "asymmetry": 0.08, "Vzz_axis": "at 52° to its shortest bond (to Ba)", "isotope": "33S", "quadrupole_coupling_size_MHz": 0.679, "highest_NQR_line_MHz": 0.34}}}, "ground_state": {"method": "r²SCAN+rVV10", "program": "dft", "energy_above_hull_meV_per_atom": 29, "magnetic_order": "ferromagnetic", "kind_of_order_is_decided_in_this_method": false}, "notes_on_the_results": {"notes": ["By Löwdin's projections, S1's p orbital along the axis of Vzz holds 1.60 electrons, and the two across it 1.60 each on average; S2's p orbital along the axis of Vzz holds 1.60 electrons, and the two across it 1.60 each on average; S3's p orbital along the axis of Vzz holds 1.61 electrons, and the two across it 1.61 each on average. These counts move charge from anions to cations, so they compare only between sites with like neighbours, and to about 0.03 electron. In our tests an imbalance of under 0.2 electron followed the gradient poorly.", "At Ba1 and Ba2, a coarser mesh of k-points may change the gradient by up to a quarter, or by 0.04 × 10²¹ V/m² where it is small.", "The remaining notes are on the crystal's structure and ground state.", "The magnetic order is undecided, since a rougher run with opposed spins, which are slight within the atomic spheres, ended near or below parallel spins and wasn't followed up. DFT often gives a metal weak moments that the real one lacks, so this one's may not be real."]}, "run_times": {"this_property": ["r²SCAN+rVV10 single point with electric field gradients, 2 runs (11 atoms, spin-polarised): 54 s (294 k-points) and 89 s (8×8×8 k-mesh) on 16 vCPUs (AMD EPYC).", "r²SCAN+rVV10 single point (11 atoms, 294 k-points, spin-polarised): 83 s on 16 vCPUs (AMD EPYC).", "Together these used 60 vCPU-minutes."]}}